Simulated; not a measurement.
{"formula": "NiNbO4", "space_group": "I4_1md", "property": "electric field gradients and quadrupole couplings", "method": {"name": "r²SCAN+U (U = 2.4 eV on Ni)", "program": "our DFT code", "known_error": "In our tests on 74 crystals, none a known magnet or with a U, 83 quadrupole couplings lay typically 10% from the measured ones, but small ones can be far off, and in four salts with nearly degenerate d orbitals Fe's Mössbauer splittings were mostly 1.6 to 3 times too large."}, "notes": ["The gradients are for atoms at rest. Vzz is the tensor's principal value of largest size. A coupling is the size of eQVzz/h, for the isotope's tabulated quadrupole moment Q (Stone, IAEA, INDC(NDS)-0833, 2021). A site's number counts its element's sites in the structure's order.", "The gradient at Ni is less sure than the known error says. In our repeats of gradients over 0.3 × 10²¹ V/m² that passed our other checks, our DFT code's and VASP's sizes differed by over a quarter at 17 of 48 sites of Ni and 12 of 44 of Ir, against 4% of all others.", "The gradients are those of the magnetic state, whose order, uneven filling of the orbitals or slight distortion can give a site a gradient or an asymmetry that the structure's symmetry forbids. Where it makes a site's atoms differ, the largest is given. An NQR line leaves out the hyperfine field of that order, which would split it.", "The remaining notes are on the crystal's structure and ground state.", "In our tests on oxides, the gap in r²SCAN with a U missed measured ones by 0.5 eV on average, and was about as often too wide as too narrow.", "r²SCAN+U can choose the wrong magnetic order, or give one to a crystal that really has none."], "caution": "The crystal's structure or ground state is in some doubt; see the notes after the results.", "values": {"sites": {"Ni": {"Vzz_1e21_V_per_m2": -3.32, "asymmetry": 0.38, "isotope": "61Ni", "quadrupole_coupling_size_MHz": 13.0, "highest_NQR_line_MHz": 6.65}, "Nb": {"Vzz_1e21_V_per_m2": -8.99, "asymmetry": 0.25, "Vzz_axis": "along c", "isotope": "93Nb", "quadrupole_coupling_size_MHz": 69.5, "highest_NQR_line_MHz": 11.5}, "O1": {"Vzz_1e21_V_per_m2": 11.7, "asymmetry": 0.21, "isotope": "17O", "quadrupole_coupling_size_MHz": 7.26, "highest_NQR_line_MHz": 2.16}, "O2": {"Vzz_1e21_V_per_m2": 7.17, "asymmetry": 0.47, "isotope": "17O", "quadrupole_coupling_size_MHz": 4.44, "highest_NQR_line_MHz": 1.28}}}, "structure": {"cell": {"a": 6.622, "c": 5.869}, "sites": [["Ni", "4a", 0, 0, 0], ["Nb", "4a", 0, 0, 0.4952], ["O", "8b", 0, 0.1899, 0.2461], ["O", "8b", 0, 0.1967, 0.7572]], "relaxed_in": "r²SCAN+U (U = 2.4 eV on Ni)", "starting_structure": "a calculated one from the Alexandria database"}, "ground_state": {"method": "r²SCAN+U", "program": "our DFT code", "energy_above_hull_meV_per_atom": 110, "magnetic_order": "ferromagnetic"}, "notes_on_the_results": {"notes": ["By Löwdin's projections, Nb's d orbitals hold 2.99 electrons, and dxy + dx²−y² − (dxz + dyz)/2 − dz² is +0.01, with z along the axis of Vzz. These counts move charge from anions to cations, so they compare only between sites with like neighbours, and to about 0.03 electron. A positive imbalance makes Vzz more positive, but uneven p orbitals, which aren't counted, often outweigh it.", "The remaining notes are on the crystal's structure and ground state.", "Another structure of this formula, one built by analogy with a form of FeNbO₄, in space group C2/m, lies 5 meV per atom below the crystal.", "The electrons with a U may settle in several states, and this is the lowest that a search found in this cell."]}, "run_times": {"this_property": ["Our DFT code, r²SCAN+U single point with electric field gradients (12 atoms, 384 k-points, spin-polarised): 46 s on 4 vCPUs (AMD EPYC).", "Our DFT code, r²SCAN+U single point (12 atoms, 384 k-points, spin-polarised): 56 s on 4 vCPUs (AMD EPYC).", "Together these used 6.8 vCPU-minutes."]}}